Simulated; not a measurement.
{"formula": "MnCuZn4", "space_group": "P4/mmm", "property": "magnetocrystalline anisotropy and orbital moments", "method": {"name": "r²SCAN with spin–orbit coupling, in the projected form, by second variation, summed by tetrahedra", "program": "dft", "known_error": "On 20 ferromagnetic metals in our tests, given their measured structures and orders, it had the measured easy direction for 16 and the anisotropy constant within a factor of two for 10, but another order can reverse its sign. r²SCAN has no unique form for spins that can tilt. On 60 random magnets with small cells, in the DFT code but with smearing, older PAW data and coarser k-meshes, the spin–orbit part in its multicollinear form, which we trust less, differed from the projected form's by a median of 21%, and had the other sign for 6. In the projected form, second variation came within 10% of self-consistent runs for 56 of the 58 of those that had both."}, "notes": ["The anisotropy is for 0 K, and includes the dipolar energy. We haven't tested the orbital moments against measurements.", "An element's sites are numbered as they come in the structure.", "The remaining notes are on the crystal's structure and ground state.", "r²SCAN can give a metal moments that are too large, or that the real one lacks, and can choose the wrong order."], "values": {"anisotropy_constant_MJ_per_m3": -0.37, "anisotropy_energy_meV_per_magnetic_atom": -0.19, "easy_plane_at_right_angles_to": "c", "direction_is_clear_of_the_k_point_error": true, "field_that_turns_it_out_of_the_plane_T": 1.7, "spin_magnetisation_T": 0.54, "orbital_moments_μB": {"spins along c": {"Mn": 0.008}, "spins along a": {"Mn": 0.008}}}, "structure": {"cell": {"a": 2.841, "c": 10.085}, "sites": [["Mn", "1a", 0, 0, 0], ["Cu", "1d", 0.5, 0.5, 0.5], ["Zn", "2g", 0, 0, 0.3476], ["Zn", "2h", 0.5, 0.5, 0.177]], "relaxed_in": "r²SCAN", "starting_structure": "a calculated one from the Alexandria database"}, "ground_state": {"method": "r²SCAN", "program": "dft", "energy_above_hull_meV_per_atom": 39, "magnetic_order": "ferromagnetic"}, "notes_on_the_results": {"notes": ["Spin–orbit coupling is added to the collinear state by second variation. In r²SCAN the spin moments within atomic spheres are Mn 3.84, Zn2 −0.05 μB.", "The spins lie in the plane at right angles to c. Along c they cost 0.188 meV per magnetic atom more, so K = −0.370 MJ/m³, to within about 0.004 from the k-points and how they are summed.", "In meV per magnetic atom, the energy along a less that along c is made of −0.010 from spin–orbit coupling in second variation with smearing, +0.002 from removing the smearing and −0.180 from the dipolar fields between the atoms (without a sample's shape). Half the change in each element's spin–orbit energy is Mn −0.030, Cu −0.001, Zn +0.022. That splits what two elements cause together equally between them, and would add up to the first part if second order were exact.", "Orbital moments are means over a site's atoms, projected on orthogonalised (Löwdin) atomic orbitals, in second variation, and positive where parallel to the atom's spin.", "As a magnet it has no easy axis, and so no magnetic hardness.", "The dipolar part is summed over the spin density of the run without spin–orbit coupling. It leaves out each atom's field on itself, taking an atom to be all the points that lie nearest to it.", "In its projected form, r²SCAN sees the spin density only along the direction that is being tested, so a tilt of the spins away from that direction has no exchange field.", "The finest k-mesh has 3,888 points. The directions' energies are summed on it by tetrahedra, which have no smearing but converge more slowly with the k-mesh. The density, the spin and orbital moments and the elements' shares have a Gaussian smearing of 0.1 eV. The PAW data and the cutoff, of 528 eV, are the defaults of the DFT code."]}, "run_times": {"this_property": ["r²SCAN single point (6 atoms, 486 k-points, spin-polarised): 13 s on 4 vCPUs (Intel Xeon).", "NumPy and SciPy, dipolar sum over the spin density: 2 s on 4 vCPUs (Intel Xeon).", "r²SCAN single point with force-theorem magnetic anisotropy, continued from the converged state (6 atoms, 486 k-points, 3,888-point k-mesh for the non-self-consistent bands, spin-polarised): 1.8 min on 4 vCPUs (Intel Xeon).", "Together these used 8.2 vCPU-minutes."]}}